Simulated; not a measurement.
{"formula": "ScVO4", "space_group": "I4_1/a", "property": "point defect", "of": {"defect": "Mo on V's site"}, "method": {"name": "DD-RSH-CAM supercell at one k-point, with the atoms held where r²SCAN left them after a search in PBEsol, and corrected for its size", "program": "VASP 6.6.1, with our DFT code for the band gap and the permittivities, and pydefect 0.10.1 for the correction", "known_error": "Seventeen donors' levels were 0.19 eV from measured ones on average, but the six deeper than 0.1 eV were 0.4 off and the worst 1.7."}, "notes": ["Charges from +1 to −1 were calculated, in a supercell of 96 atoms whose images lie 9.7 Å apart. There, at one mean-value k-point, away from Γ, VASP relaxed seven defect structures with PBEsol, and then, with r²SCAN, the best at each charge that the defect held. A relaxation stops, often at its first step in the second functional, once it is predicted to gain under 4 meV more in the first or 8 meV in the second, and that gain is counted. One that runs out of steps may have up to 50 meV left. The size correction (after Kumagai and Oba) uses a static permittivity of 16 to 25 by axis.", "VASP then ran DD-RSH-CAM on three of the defect's structures and on the perfect cell, with the atoms held. Those are the states that were stable in r²SCAN or might become so, and the hybrid hasn't tested any other charge. The valence-band top is the perfect cell's highest level, moved by r²SCAN's step from its k-point to the true top, and the gap of 4.9 eV is DD-RSH-CAM's by our DFT code. DD-RSH-CAM's share of exact exchange falls from 100% at short range to 18% at long range, which is the inverse of the crystal's electronic permittivity, and is half way between at 0.3 Å. Where a band edge is made of d levels whose shell isn't full, DD-RSH-CAM's gap can be far too wide: by 1 to 3 eV in the monoxides from MnO to NiO (Liu et al., 2020, J. Phys.: Condens. Matter 32, 015502). In our tests it is 0.7 eV too wide in TiO₂, whose shell is empty, and in LiCoO₂, whose cobalt has no moment, it is 6.5 eV where HSE06 gives 4.2.", "Only the nearest neighbours are listed, so longer bonds may be left out.", "The remaining notes are on the crystal's structure and ground state.", "In our tests on thirteen oxides of pentavalent V, the gap in r²SCAN was from 13% narrower than the measured one to 30% wider, and more often wider."], "caution": "Some of these results are doubtful; see the notes after them.", "structure": {"origin_choice": 2, "cell": {"a": 4.851, "c": 10.621}, "sites": [["Sc", "4a", 0, 0.25, 0.125], ["V", "4b", 0, 0.25, 0.625], ["O", "16f", 0.1617, 0.0111, 0.2928]], "relaxed_in": "r²SCAN", "starting_structure": "a calculated one from the Open Quantum Materials Database"}, "values": {"host_band_gap_eV": 4.91, "stable_charges": [1, 0], "further_charges_may_be_stable": true, "transition_levels": [{"charges": "+1/0", "above_valence_band_eV": 3.61, "below_conduction_band_eV": 1.3}]}, "ground_state": {"method": "r²SCAN", "program": "our DFT code", "energy_above_hull_meV_per_atom": 24, "magnetic_order": "none"}, "notes_on_the_results": {"notes": ["As the Fermi level rises through the gap, the defect's charge goes from +1 to 0. (+1/0) lies 3.61 eV above the valence-band top and 1.30 eV below the conduction-band bottom. No negative state was found to be stable in the gap.", "Counting from the valence-band top, the study from r²SCAN's energies, in HSE06's gap of 4.0 eV, has (+1/0) at 3.15 eV. That puts (+1/0) 0.83 eV below HSE06's conduction-band bottom.", "At a charge of +1, it has 4 O at 1.78 Å, where V had 4 O at 1.73 Å. At a charge of 0, with one unpaired electron and 78% of the atoms' spin on one Mo, it has 4 O at 1.82 Å, where V had 4 O at 1.73 Å.", "At a charge of 0, DD-RSH-CAM leaves a force of 1.3 eV/Å, net of any in the perfect cell, on an atom, so that state might gain up to some tenths of an eV by relaxing.", "Where Mo has a partly filled d or f shell, its levels are less sure, since its structures and spins are r²SCAN's, and a hybrid too can misplace such a shell. At a charge of −1 the extra electrons spread widely from each of the search's usual starting structures that settled in PBEsol, whose conduction band lies too low. So three distorted starting structures were relaxed again at a k-point where that band lies 0.08 eV higher. None gave a settled structure with those electrons localised in the gap. A DX centre isn't ruled out.", "The remaining notes are on the crystal's structure and ground state.", "The crystal lies 24 meV per atom above another structure of this formula, a measured one (COD 4501809) in space group I4_1/amd."]}, "run_times": {"this_property": ["Our DFT code, r²SCAN DFPT permittivity and Born charges with their ground state (12 atoms, 128 k-points, further k-points of its own for the field's response): 7 s on 16 vCPUs (AMD EPYC).", "Our DFT code, RPA@r²SCAN dielectric matrix at one q-point with its ground state (12 atoms, 9 k-points, 1,122 empty bands, 150 eV screening cutoff): 15 s on 16 vCPUs (AMD EPYC).", "Our DFT code, DD-RSH-CAM single point (12 atoms, 75 k-points): 19 s on 16 vCPUs (AMD EPYC).", "Our DFT code, DD-RSH-CAM's screened stand-in single point with band energies (12 atoms, 75 k-points, bands at 1 k-point): 40 s on 16 vCPUs (AMD EPYC).", "Our DFT code, r²SCAN single point (12 atoms, 75 k-points): 4 s on 4 vCPUs (AMD EPYC).", "Our DFT code, HSE06 single point with band energies (12 atoms, 75 k-points, bands at 1 k-point): 24 s on 16 vCPUs (AMD EPYC).", "Our DFT code, r²SCAN single point with band energies (12 atoms, 147 k-points, bands at 4 k-points): 6 s on 4 vCPUs (AMD EPYC).", "Our DFT code, r²SCAN DFPT Γ-point phonons, permittivity and Born charges with their ground state (12 atoms, 128 k-points, further k-points of its own for the field's response): 15 s on 16 vCPUs (AMD EPYC).", "pydefect, finite-size charge corrections, 9 runs: 2 to 3 s each on 4 vCPUs, summing to 19 s.", "Its runs, timed or not, include those on the perfect crystal, and the semilocal search for the defect's structures."]}}